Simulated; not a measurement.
{"formula": "PbGe(PO4)2", "space_group": "C2/m", "property": "electric field gradients and quadrupole couplings", "method": {"name": "r²SCAN", "program": "dft", "known_error": "In our tests on 74 crystals, 83 quadrupole couplings of various elements lay typically 10% from the measured ones, and within 25% four times in five, though small ones can be far off."}, "notes": ["The gradients are for atoms at rest. Vzz is the tensor's principal value of largest size. A coupling is the size of eQVzz/h, for the isotope's tabulated quadrupole moment Q (Stone, IAEA, INDC(NDS)-0833, 2021). A site's number counts its element's sites in the structure's order.", "Spin–orbit coupling is left out, which can move the gradients at and beside Pb. In our tests it moved some heavy elements' by next to nothing, and Bi's in Bi₂Se₃ by over half.", "We haven't compared a gradient at Pb with measurement, so the known error doesn't cover it.", "The remaining notes are on the crystal's structure and ground state.", "The gap in r²SCAN is typically 20 to 30% too narrow, by our tests.", "With spin–orbit coupling a gap in r²SCAN is usually too narrow, so it needn't be nearer the real one than the gap without."], "caution": "The crystal's structure or ground state is in some doubt; see the notes after the results.", "values": {"sites": {"Pb": {"Vzz_1e21_V_per_m2": -16.8, "asymmetry": 0.21}, "Ge": {"Vzz_1e21_V_per_m2": -3.55, "asymmetry": 0.41, "isotope": "73Ge", "quadrupole_coupling_size_MHz": 16.8, "highest_NQR_line_MHz": 2.77}, "P": {"Vzz_1e21_V_per_m2": -2.93, "asymmetry": 0.04}, "O1": {"Vzz_1e21_V_per_m2": 13.1, "asymmetry": 0.41, "Vzz_axis": "at 16° to its shortest bond (to P)", "isotope": "17O", "quadrupole_coupling_size_MHz": 8.1, "highest_NQR_line_MHz": 2.36}, "O2": {"Vzz_1e21_V_per_m2": 7.8, "asymmetry": 0.21, "Vzz_axis": "towards a neighbouring P", "isotope": "17O", "quadrupole_coupling_size_MHz": 4.83, "highest_NQR_line_MHz": 1.44}, "O3": {"Vzz_1e21_V_per_m2": 11.1, "asymmetry": 0.54, "Vzz_axis": "at 18° to its shortest bond (to P)", "isotope": "17O", "quadrupole_coupling_size_MHz": 6.9, "highest_NQR_line_MHz": 1.97}}}, "structure": {"cell": {"a": 7.89, "b": 5.099, "c": 7.424, "beta": 94.01}, "sites": [["Pb", "2a", 0, 0, 0], ["Ge", "2c", 0, 0, 0.5], ["P", "4i", 0.3666, 0, 0.7049], ["O", "4i", 0.2303, 0, 0.5491], ["O", "4i", 0.3092, 0, 0.8946], ["O", "8j", 0.0198, 0.2529, 0.3163]], "relaxed_in": "r²SCAN", "starting_structure": "a calculated one, made by putting other elements into a structure from the Materials Project or the Crystallography Open Database and relaxing it with the learned potential PET-OMat"}, "ground_state": {"method": "r²SCAN", "program": "dft", "energy_above_hull_meV_per_atom": 5, "magnetic_order": "none"}, "notes_on_the_results": {"notes": ["By Löwdin's projections, O1's p orbital along the axis of Vzz holds 1.50 electrons, and the two across it 1.81 each on average; O2's p orbital along the axis of Vzz holds 1.56 electrons, and the two across it 1.76 each on average; O3's p orbital along the axis of Vzz holds 1.51 electrons, and the two across it 1.79 each on average. These counts move charge from anions to cations, so they compare only between sites with like neighbours, and to about 0.03 electron. In our tests such counts followed large changes of a gradient, but not always those of about 10%.", "The remaining notes are on the crystal's structure and ground state.", "The crystal lies 5 meV per atom above another structure of this formula, one built by analogy with a form of CaGeP₂O₈, in space group C2/c."]}, "run_times": {"this_property": ["r²SCAN single point with electric field gradients (12 atoms, 256 k-points): 22 s on 4 vCPUs (Intel Xeon).", "r²SCAN single point (12 atoms, 256 k-points): 32 s on 4 vCPUs (Intel Xeon).", "Together these used 3.6 vCPU-minutes."]}}